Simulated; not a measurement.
{"formula": "Na2Se·5H2O", "space_group": "Cmcm", "property": "one free layer's structure and bands, and the energy to peel it off the crystal", "method": {"name": "r²SCAN+rVV10, with HSE06 for the gap that is marked so", "program": "dft", "known_error": "In our tests its exfoliation energies lay within the wide scatter of measurements for three crystals and 35% under the one measurement for a fourth, the gaps of 11 monolayers were on average a fifth narrower than tunnelling spectra give on a substrate (which itself narrows them), and the ionisation energies of three dichalcogenides were within 0.15 eV of the usual values on a substrate, so that with the narrow gaps their affinities came out 0.4 to 0.6 eV too large, while wide-gap BN's ionisation energy was 1.5 eV too small. Those tests were all without HSE06."}, "notes": ["The layers touch through hydrogen atoms and may be held by hydrogen bonds, which hold none of the crystals in our tests.", "X lies along the layer's a, and Y along its b.", "The layer's values leave out spin–orbit coupling.", "The shortest contact between the crystal's layers is H–H.", "The layer was relaxed with about 14 Å of vacuum between its images, keeping its symmetry, and wasn't tested for distortions or unstable vibrations. Its cell is converged to about 0.3% by its stress, with any steps made between relaxations in fixed cells.", "The space group and the ground state are the bulk crystal's, as are the sizes of the errors in the later notes, though their warnings about the method hold for the layer too.", "The remaining notes are on the crystal's structure and ground state.", "The gap in r²SCAN+rVV10 is typically 20 to 30% too narrow, by our tests."], "caution": "Some of these results are doubtful; see the notes after them.", "values": {"exfoliation_energy_meV_per_Å2": 54.8, "exfoliation_energy_meV_per_atom": 86, "exfoliation_energy_without_relaxing_the_layer_meV_per_Å2": 69.3, "layer_band_gap_eV": 2.61, "layer_gap_is_direct": null, "layer_least_direct_gap_eV": 2.66, "layer_least_direct_gap_at": "Γ", "layer_band_gap_hse06_eV": 2.96, "layer_ionisation_energy_eV": 4.31, "layer_electron_affinity_eV": 1.69, "layer_magnetic_order": "none", "layer_thickness_between_outermost_nuclei_Å": 5.06, "layer_strain_when_freed_percent": {"least": -0.1, "greatest": 0.4}, "layer_spacing_in_the_crystal_Å": 6.34, "shortest_contact_between_layers_Å": 2.38}, "structure": {"free_layer": {"layer_group_in_its_standard_setting": "pmma", "cell": {"a": 6.496, "b": 8.756, "gamma": 90.0}, "columns": ["element", "x", "y", "height_Å"], "atoms": [["Na", 0.5, 0.25, -0.839], ["Na", 0.0, 0.0, 0.0], ["Na", 0.0, 0.5, 0.0], ["Na", 0.5, 0.75, 0.839], ["O", 0.2579, 0.0637, -1.643], ["O", 0.2579, 0.4363, -1.643], ["O", 0.7421, 0.0637, -1.643], ["O", 0.7421, 0.4363, -1.643], ["O", 0.0, 0.75, -0.943], ["O", 0.0, 0.25, 0.943], ["O", 0.2579, 0.5637, 1.643], ["O", 0.2579, 0.9363, 1.643], ["O", 0.7421, 0.5637, 1.643], ["O", 0.7421, 0.9363, 1.643], ["H", 0.2049, 0.0798, -2.529], ["H", 0.2049, 0.4202, -2.529], ["H", 0.7951, 0.0798, -2.529], ["H", 0.7951, 0.4202, -2.529], ["H", 0.3331, 0.5361, -1.736], ["H", 0.3331, 0.9639, -1.736], ["H", 0.6669, 0.5361, -1.736], ["H", 0.6669, 0.9639, -1.736], ["H", 0.1229, 0.75, -1.513], ["H", 0.8771, 0.75, -1.513], ["H", 0.1229, 0.25, 1.513], ["H", 0.8771, 0.25, 1.513], ["H", 0.3331, 0.0361, 1.736], ["H", 0.3331, 0.4639, 1.736], ["H", 0.6669, 0.0361, 1.736], ["H", 0.6669, 0.4639, 1.736], ["H", 0.2049, 0.5798, 2.529], ["H", 0.2049, 0.9202, 2.529], ["H", 0.7951, 0.5798, 2.529], ["H", 0.7951, 0.9202, 2.529], ["Se", 0.5, 0.75, -2.016], ["Se", 0.5, 0.25, 2.016]], "relaxed_in": "r²SCAN+rVV10"}, "bulk_crystal": {"cell": {"a": 6.469, "b": 12.67, "c": 8.767}, "sites": [["Na", "4a", 0, 0, 0], ["Na", "4c", 0, 0.4499, 0.25], ["O", "4c", 0, 0.0853, 0.25], ["O", "16h", 0.2419, 0.3805, 0.0754], ["H", "8g", 0.1216, 0.1311, 0.25], ["H", "16h", 0.1751, 0.355, 0.5182], ["H", "16h", 0.1877, 0.181, 0.62], ["Se", "4c", 0, 0.6844, 0.25]], "relaxed_in": "r²SCAN+rVV10", "starting_structure": "a guess, made by putting other elements into another crystal's structure, and relaxing or resizing it with learned potentials"}}, "ground_state": {"method": "r²SCAN+rVV10", "program": "dft", "energy_above_hull_meV_per_atom": 0, "magnetic_order": "none"}, "notes_on_the_results": {"notes": ["The layer's gap comes out indirect, with its valence top at X and its conduction bottom at Γ, but by under 0.1 eV, too little for the method to settle.", "In HSE06, by the DFT code, at the same positions and without spin–orbit coupling, the layer's gap is 2.96 eV, direct or nearly so. The crystal's gap in HSE06 is 4.32 eV."]}, "run_times": {"this_property": ["r²SCAN+rVV10 single point, 11 runs (36 atoms, 60 k-points): 4 to 14 s each on 16 vCPUs, summing to 2.1 min.", "r²SCAN+rVV10 single point, 2 runs (36 atoms, 12 k-points, cell with vacuum): 31 to 41 s each on 4 vCPUs (Intel Xeon).", "r²SCAN+rVV10 relaxation in a fixed cell, 6 runs (36 atoms): from 12 s (12 k-points, cell with vacuum, 4 steps) to 76 s (12 k-points, cell with vacuum, 7 steps) on 16 vCPUs (Intel Xeon), summing to 3.2 min.", "r²SCAN+rVV10 single point with band energies, 2 runs (36 atoms, 12 k-points, cell with vacuum): 17 s (bands at 24 k-points) and 29 s (bands at 39 k-points) on 16 vCPUs (Intel Xeon).", "HSE06 single point with band energies (36 atoms, 9 k-points, bands at 2 k-points, cell with vacuum): 37 s on 32 vCPUs (Intel Xeon).", "HSE06 single point with band energies (36 atoms, 3×3×3 k-mesh, bands at 2 k-points): 25 s on 16 vCPUs (Intel Xeon).", "Together these used 2.1 vCPU-hours."]}}